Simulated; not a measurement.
{"formula": "Ta2Ni21B6", "space_group": "Fm-3m", "property": "dilute substitutional solute", "of": {"solute": "Si"}, "method": {"name": "r²SCAN supercell, relaxed in a fixed cell and corrected for its strain", "program": "dft", "known_error": "In pure non-magnetic metals, plain r²SCAN missed 22 measured heats of solution by 0.13 eV on average and up to 0.5, 32 changes of volume by 0.6 Å³ and up to 3.8, with transition metals' the worst, and 18 bindings with a vacancy by 0.07 eV and up to 0.2, and all three heats at saturation were 0.3 to 0.7 eV too high; no compound was checked."}, "notes": ["One atom of Si took the place of one of Ta or Ni or B in a supercell of 116 atoms that repeats every 10.4 Å, and the atoms were relaxed in the fixed cell. Each of five unlike sites was calculated.", "An element's sites are numbered in the order in which the structure lists them.", "The values leave out spin–orbit coupling."], "values": {"replaces": "Ta", "heat_of_solution_from_its_element_eV": -1.53, "chemical_potential_of_the_replaced_atom_for_that_heat_from_its_element_eV": -1.81, "heat_of_solution_at_saturation_eV": 0.08, "change_of_volume_Å3_per_solute_atom": -4.1}, "structure": {"cell": {"a": 10.424}, "sites": [["Ta", "8c", 0.25, 0.25, 0.25], ["Ni", "4a", 0, 0, 0], ["Ni", "32f", 0.3841, 0.3841, 0.3841], ["Ni", "48h", 0, 0.1703, 0.1703], ["B", "24e", 0.2679, 0, 0]], "relaxed_in": "r²SCAN", "starting_structure": "a calculated one from the Materials Project"}, "ground_state": {"method": "r²SCAN", "program": "dft", "energy_above_hull_meV_per_atom": 0, "magnetic_order": "none"}, "notes_on_the_results": {"notes": ["Its heat of solution on Ta is −1.53 eV, counted from Si (space group Fd-3m), so dissolving it gives off heat. That is for the growth of the host that favours the solute most, with a chemical potential, counted from the element at 0 K, of −1.81 eV for Ta, in equilibrium with elemental Ni and solid Ni₃B from the Materials Project. The heat would be −0.94 eV on Ni1, −0.68 eV on B, −0.67 eV on Ni3 and 0.45 eV on Ni2, in the growth that favours each. So those differences needn't be site preferences. The Si prefers the site of Ta to that of Ni1 by 0.69 eV where the host is grown poorest in Ta, and the site of Ta to that of Ni1 by 0.46 eV where it is poorest in Ni or B. At saturation the heat on Ta is 0.08 eV, with chemical potentials, counted from the elements at 0 K, of −1.47 eV for Si and −1.67 eV for Ta, in equilibrium with solid Ni₃B from the Materials Project and solid Ni₆Si₂B from the Materials Project. The higher the heat at saturation, the less dissolves.", "With the Si on Ta, relaxing moves the nearest atoms: 16 Ni by between 0.14 Å inwards and 0.02 Å outwards. The Si stays on the site, and as nearest neighbours has 16 Ni at 2.28 to 2.88 Å. By the cell's stress and the host's bulk modulus, each atom of Si would shrink the crystal by 4.1 Å³, or 42% of a mean atom's volume. This state has no moments, and no run started with one on the solute.", "On Ni1 the Si would change the volume by +0.6 Å³, and has 12 Ni at 2.50 Å and 6 B at 2.84 Å. On B it would change the volume by +8.5 Å³, and has 8 Ni at 2.15 to 2.23 Å. On Ni3 it would change the volume by +1.1 Å³, and has 2 B at 2.18 Å and 6 Ni at 2.27 to 2.48 Å. On Ni2 it would change the volume by +2.0 Å³, and has 3 B at 2.24 Å, 9 Ni at 2.38 to 2.54 Å and 1 Ta at 2.53 Å.", "No site between the atoms was calculated. Each cell was relaxed again after the Si had been pushed 0.3 Å off its place, so that no symmetry could hold it. That gained no more than 0.02 eV. A lower form may still have been missed. Zero-point motion and the entropy of vibrations are left out."]}, "run_times": {"this_property": ["Choice of a supercell, 2 runs: 1 to 2 s each on 16 vCPUs (AMD EPYC).", "r²SCAN single point, 13 runs: from 10 s (29 atoms, 8×8×8 k-mesh) to 9.8 min (116 atoms, 128 k-points) on 16 vCPUs, summing to 48 min.", "r²SCAN relaxation in a fixed cell, 15 runs (116 atoms, 3×3×3 k-mesh): from 24 s (4 steps) to 9.5 min (5 steps) on 16 vCPUs, summing to 55 min.", "Together these used 27 vCPU-hours.", "Its runs, timed or not, include those on the perfect crystal, but not any shared ones behind its elements' energies and its competing phases."]}}